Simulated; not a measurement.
{"formula": "BaDy2CuO5", "space_group": "Pnma", "property": "relaxed structure and ground state", "method": {"name": "r²SCAN+D4", "program": "our DFT code", "in_general": "The crystal is relaxed with density functional theory in our DFT code, a plane-wave PAW code, using r²SCAN+D4, with spin. That is r²SCAN, a meta-GGA functional, with the D4 correction for dispersion forces. DFT starts from a learned potential's guess (PET-MAD or PET-OMat) where that lies near the starting structure, and from the starting structure too where the guess goes far. A few collinear magnetic orders are tried wherever a moment survives, and the relaxation keeps the starting symmetry unless such an order lowers it. All this is at 0 K, for perfectly ordered crystals, without zero-point energy, spin–orbit coupling or a Hubbard U. D4 adds an attraction between pairs of atoms, whose strength goes by their elements, their numbers of neighbours and their estimated charges, and a term for triples. For many elements the pairs' strength can change abruptly with the number of neighbours, which put steps of up to 40 meV per atom in the energies of their measured crystals as we scaled the cells. Such steps turned up with Be, Na, Mg, K, Ca, Cr, Mn, Fe, Co, Ni, Rb, Sr, Tc, Ru, Pd, In, Sn, Cs, Ba, Eu, Re, Os, Tl and Pb, though seldom with some of them. Smaller ones, of up to about 7 meV per atom, also turned up with some of the other elements, most often Mo and W.", "caveats": ["Holding 4f in the core leaves false steps in formation energy. Beyond La's own error against measurement, our sesquioxides in plain r²SCAN are bound too weakly by 0.4 eV for each Pr, 0.25 for Nd and 0.1 for Sm, and too strongly by up to 0.1 for Tb to Er and 0.2 for Tm.", "The steps are smaller in alloys. The energy above competing phases mostly cancels these steps. A frozen 4f shell overstates the lanthanides' contraction. In our r²SCAN tests against measured cells, insulators' volumes were typically 2% too large with Pr or Nd and 1 to 2% too small with Dy to Tm, against 0.5% too large with Y, La or Lu.", "Our PAW files hold the 4f electrons of Dy in the core, as those of a trivalent ion, so its 4f moments and levels are left out unless a method treats that shell by name."]}, "notes": ["Dy is calculated as trivalent, with its 4f electrons held in the core, so their moment and levels are left out. Its PAW file is pslibrary's, regenerated by Quantum ESPRESSO 7.5's atomic code with an added f projector that was set by agreement with VASP.", "Holding 4f in the core leaves false steps in formation energy. Beyond La's own error against measurement, our sesquioxides in plain r²SCAN are bound too weakly by 0.4 eV for each Pr, 0.25 for Nd and 0.1 for Sm, and too strongly by up to 0.1 for Tb to Er and 0.2 for Tm. Gd's and Lu's, with 4f in the valence, are 0.15 and 0.2 too weak on that scale. The steps are smaller in alloys. The energy above competing phases mostly cancels these steps. A frozen 4f shell overstates the lanthanides' contraction. In our r²SCAN tests against measured cells, insulators' volumes were typically 2% too large with Pr or Nd and 1 to 2% too small with Dy to Tm, against 0.5% too large with Y, La or Lu.", "The dispersion term of r²SCAN+D4 can change abruptly with an atom's number of neighbours. As we scaled measured crystals' cells, this put steps of up to 10 meV per atom in the energies of some with Ba. We didn't check this crystal or its elements' references for such a step. One could make its cell and energy wrong."], "values": {"volume_Å3_per_atom": 13.52, "density_g_per_cm3": 8.27, "formation_energy_eV_per_atom": -3.063, "band_gap_eV": 1.59, "least_direct_gap_eV": 1.59, "magnetic_order_without_4f_moments": "antiferromagnetic", "net_spin_moment_without_4f_moments_μB_per_formula_unit": 0.0, "largest_atomic_spin_moment_without_4f_moments_μB": 0.63}, "structure": {"cell": {"a": 12.119, "b": 5.643, "c": 7.116}, "sites": [["Ba", "4c", 0.0949, 0.25, 0.0692], ["Dy", "4c", 0.2119, 0.25, 0.6151], ["Dy", "4c", 0.4256, 0.25, 0.8971], ["Cu", "4c", 0.3393, 0.25, 0.2842], ["O", "4c", 0.3998, 0.25, 0.581], ["O", "8d", 0.0673, 0.507, 0.6651], ["O", "8d", 0.2275, 0.0047, 0.3552]], "relaxed_in": "r²SCAN+D4", "starting_structure": "a measured one from the Crystallography Open Database", "before_relaxation": {"space_group": "Pnma", "cell": {"a": 12.248, "b": 5.66, "c": 7.173}, "sites": [["Ba", "4c", 0.0955, 0.25, 0.0704], ["Dy", "4c", 0.2111, 0.25, 0.6158], ["Dy", "4c", 0.4259, 0.25, 0.8961], ["Cu", "4c", 0.3406, 0.25, 0.285], ["O", "4c", 0.4005, 0.25, 0.5683], ["O", "8d", 0.0643, 0.5044, 0.6628], ["O", "8d", 0.2338, 0.0038, 0.3352]]}}, "measured": ["Measured at an unlisted temperature: a = 12.248 Å, b = 5.660 Å and c = 7.173 Å (Kan et al., Journal of the European Ceramic Society 21, 2593, 2001; COD 1526528). The relaxed volume is 2.1% smaller. In the measured cell, the relaxed fractional coordinates put every atom within 0.17 Å of its measured place."], "notes_on_the_results": {"notes": ["Relaxed BaDy₂CuO₅: space group Pnma, 36 atoms in the primitive cell, 13.52 Å³ per atom, 8.27 g/cm³", "Neighbours: Ba has 11 O at 2.60 to 3.24 Å. Dy1 has 7 O at 2.29 to 2.35 Å. Dy2 has 7 O at 2.27 to 2.37 Å and 1 Cu at 2.95 Å. Cu has 5 O (2 at 1.97, 2 at 2.00 and 1 at 2.24 Å) and 2 Dy at 2.82 and 2.95 Å [CuO₅ square pyramid]. O1 has 1 Cu at 2.24 Å, 2 Dy at 2.27 and 2.29 Å and 3 Ba (1 at 2.60 and 2 at 2.82 Å). O2 and O3 have 1 Cu at 1.97 to 2.00 Å, 3 Dy at 2.29 to 2.37 Å and 2 Ba at 2.94 to 3.24 Å. The shortest Ba–Cu distance is 3.27 Å, Dy–Dy 3.28 Å, Ba–Dy 3.53 Å and Ba–Ba 3.77 Å.", "DFT ends in this structure both from the starting structure and from a learned potential's guess.", "Formation energy: −3.063 eV per atom, from bcc Ba (space group Im-3m), hcp Dy (space group P6_3/mmc, with weak ferromagnetic 5d moments in r²SCAN+D4), fcc Cu (space group Fm-3m) and O₂ molecules.", "Magnetism: antiferromagnetic, with no net moment. Spins are opposed in half of the Cu–Cu pairs at 5.03 Å and in all at 5.64 Å. The spins form alternating (011) layers, 4.4 Å apart. The moments within atomic spheres, whose radii are about 0.4 of each atom's shortest bond and so grow with it, are Cu ±0.63, O2 ±0.08, O3 ±0.09 μB. Dy's 4f moment is left out, since its 4f electrons are held in the core.", "This is the lowest state found from 14 collinear starts. On the structure relaxed from parallel spins, rougher runs with fewer k-points give the states these energies in meV per Cu, by the share of Cu–Cu pairs that are opposed: this order (half at 5.03 Å, half at 5.71 Å, none at 6.08 Å and all at 7.12 Å), −10.3; half at 5.03 Å, half at 5.71 Å, none at 6.08 Å and none at 7.12 Å, −10.3; none at 5.03 Å, all at 5.71 Å, all at 6.08 Å and none at 7.12 Å, −9.1; all at 5.03 Å, none at 5.71 Å, all at 6.08 Å and none at 7.12 Å, −7.5; parallel, 0. With the full k-points, and relaxed only where that promised a gain, this state lies 10.4 meV per Cu below parallel spins. Relaxing this order promised next to no gain, so its structure is the one to which the parallel start relaxed. The list leaves out further states, from −6.3 up.", "Band gap (r²SCAN+D4): 1.59 eV, direct. That is in the zone of the magnetic cell, which is twice as large as the crystal's primitive cell and folds its bands."]}, "run_times": {"this_calculation": ["The learned potential PET-OMat, first guess at the structure, which DFT may not use (36 atoms): 8 s on 4 vCPUs (Intel Xeon).", "Our DFT code, r²SCAN+D4 single point, 17 runs (spin-polarised): from 9 s (36 atoms, 18 k-points, light settings) to 73 s (72 atoms, 8 k-points, light settings) on 16 vCPUs, summing to 8.4 min.", "Our DFT code, r²SCAN+D4 single point, 6 runs (36 atoms, light settings): from 13 s (18 k-points) to 37 s (18 k-points, spin-polarised) on 4 vCPUs (AMD EPYC), summing to 2.6 min.", "Our DFT code, r²SCAN+D4 relaxation, 2 runs (36 atoms, spin-polarised): 74 s (40 k-points, 6 steps) and 1.7 min (24 k-points, 5 steps) on 16 vCPUs.", "Our DFT code, r²SCAN+D4 single point with band energies, 3 runs (72 atoms, 48 k-points, spin-polarised): from 3.4 min (bands at 55 k-points) to 5.7 min (bands at 34 k-points) on 16 vCPUs, summing to 12 min.", "Together these used 6.5 vCPU-hours."]}}